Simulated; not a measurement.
{"formula": "Y(SeO4)Cl", "space_group": "C2/m", "property": "electric field gradients and quadrupole couplings", "method": {"name": "r²SCAN", "program": "dft", "known_error": "In our tests on 74 crystals, 83 quadrupole couplings of various elements lay typically 10% from the measured ones, and within 25% four times in five, though small ones can be far off."}, "notes": ["The gradients are for atoms at rest. Vzz is the tensor's principal value of largest size. A coupling is the size of eQVzz/h, for the isotope's tabulated quadrupole moment Q (Stone, IAEA, INDC(NDS)-0833, 2021). A site's number counts its element's sites in the structure's order.", "The remaining notes are on the crystal's structure and ground state.", "The gap in r²SCAN is typically 20 to 30% too narrow, by our tests."], "caution": "Some of these results are doubtful; see the notes after them.", "values": {"sites": {"Y": {"Vzz_1e21_V_per_m2": 0.99, "asymmetry": 0.02}, "Se": {"Vzz_1e21_V_per_m2": -3.91, "asymmetry": 0.97}, "Cl": {"Vzz_1e21_V_per_m2": 4.6, "asymmetry": 0.61, "Vzz_axis": "towards a neighbouring O", "isotope": "35Cl", "quadrupole_coupling_size_MHz": 9.08, "highest_NQR_line_MHz": 4.82}, "O1": {"Vzz_1e21_V_per_m2": 18.2, "asymmetry": 0.17, "isotope": "17O", "quadrupole_coupling_size_MHz": 11.2, "highest_NQR_line_MHz": 3.35}, "O2": {"Vzz_1e21_V_per_m2": 18.3, "asymmetry": 0.1, "isotope": "17O", "quadrupole_coupling_size_MHz": 11.4, "highest_NQR_line_MHz": 3.4}, "O3": {"Vzz_1e21_V_per_m2": 17.1, "asymmetry": 0.21, "isotope": "17O", "quadrupole_coupling_size_MHz": 10.6, "highest_NQR_line_MHz": 3.15}}}, "structure": {"cell": {"a": 9.9, "b": 7.064, "c": 6.609, "beta": 104.56}, "sites": [["Y", "4i", 0.2231, 0, 0.1273], ["Se", "4i", 0.3638, 0, 0.7307], ["Cl", "4i", 0.0204, 0, 0.7646], ["O", "4i", 0.2774, 0, 0.4884], ["O", "4i", 0.4694, 0, 0.241], ["O", "8j", 0.1873, 0.3223, 0.1397]], "relaxed_in": "r²SCAN", "starting_structure": "a calculated one from the Open Quantum Materials Database"}, "ground_state": {"method": "r²SCAN", "program": "dft", "energy_above_hull_meV_per_atom": 0, "magnetic_order": "none"}, "notes_on_the_results": {"notes": ["By Löwdin's projections, Cl's p orbital along the axis of Vzz holds 1.77 electrons, and the two across it 1.87 each on average. These counts move charge from anions to cations, so they compare only between sites with like neighbours, and to about 0.03 electron. In our tests an imbalance of under 0.2 electron followed the gradient poorly.", "Where the asymmetry is near 1, Vzz's sign and axis say little."]}, "run_times": {"this_property": ["r²SCAN single point with electric field gradients (14 atoms, 180 k-points): 30 s on 4 vCPUs (Intel Xeon).", "r²SCAN single point (14 atoms, 180 k-points): 53 s on 4 vCPUs (Intel Xeon).", "Together these used 5.5 vCPU-minutes."]}}